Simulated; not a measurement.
{"formula": "Ga2BiSb", "space_group": "I-42d", "property": "electric field gradients and quadrupole couplings", "method": {"name": "r²SCAN+rVV10", "program": "dft", "known_error": "In our tests on 74 crystals, 83 quadrupole couplings of various elements lay typically 10% from the measured ones, and within 25% four times in five, though small ones can be far off."}, "notes": ["The gradients are for atoms at rest. Vzz is the tensor's principal value of largest size. A coupling is the size of eQVzz/h, for the isotope's tabulated quadrupole moment Q (Stone, IAEA, INDC(NDS)-0833, 2021, and for Bi arXiv:2503.19488). The gradients are calculated with harder PAW data than usual, which can change the gradients at elements other than Bi by about a tenth.", "Spin–orbit coupling is left out, which can move the gradients at and beside Bi and Sb. In our tests it moved some heavy elements' by next to nothing, and Bi's in Bi₂Se₃ by over half."], "caution": "Some of these results are doubtful; see the notes after them.", "values": {"sites": {"Ga": {"Vzz_1e21_V_per_m2": 1.09, "asymmetry": 0.94, "isotope": "69Ga", "quadrupole_coupling_size_MHz": 4.52, "highest_NQR_line_MHz": 2.57}, "Bi": {"Vzz_1e21_V_per_m2": -0.19, "asymmetry": 0.0, "Vzz_axis": "along c", "isotope": "209Bi", "quadrupole_coupling_size_MHz": 1.93, "highest_NQR_line_MHz": 0.322}, "Sb": {"Vzz_1e21_V_per_m2": 0.13, "asymmetry": 0.0, "isotope": "121Sb", "quadrupole_coupling_size_MHz": 1.74, "highest_NQR_line_MHz": 0.523}}}, "structure": {"cell": {"a": 6.214, "c": 12.401}, "sites": [["Ga", "8d", 0.2604, 0.25, 0.125], ["Bi", "4a", 0, 0, 0], ["Sb", "4b", 0, 0, 0.5]], "relaxed_in": "r²SCAN+rVV10", "starting_structure": "a calculated one from the Alexandria database"}, "ground_state": {"method": "r²SCAN+rVV10", "program": "dft", "energy_above_hull_meV_per_atom": 6, "magnetic_order": "none"}, "notes_on_the_results": {"notes": ["At Bi, a coarser mesh of k-points changes the gradient by 9%.", "By Löwdin's projections, Bi's p orbital along the axis of Vzz holds 1.08 electrons, and the two across it 1.08 each on average. These counts move charge from anions to cations, so they compare only between sites with like neighbours, and to about 0.03 electron. In our tests an imbalance of under 0.2 electron followed the gradient poorly.", "At Ga and Sb, a coarser mesh of k-points may change the gradient by up to a quarter, or by 0.04 × 10²¹ V/m² where it is small.", "Where the asymmetry is near 1, Vzz's sign and axis say little.", "The remaining notes are on the crystal's structure and ground state.", "The ground state's bands, in r²SCAN+rVV10, touch or overlap only slightly, and that functional can close a real gap."]}, "run_times": {"this_property": ["r²SCAN+rVV10 single point with electric field gradients, 2 runs (8 atoms, 800 eV cutoff): 61 s (800 k-points) and 98 s (2,025 k-points) on 16 vCPUs (AMD EPYC).", "r²SCAN+rVV10 single point (8 atoms, 392 k-points): 36 s on 4 vCPUs (AMD EPYC).", "Together these used 45 vCPU-minutes."]}}